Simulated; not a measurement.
{"formula": "Ba3B2N4", "space_group": "Immm", "property": "orbital make-up of the electronic states", "method": {"name": "r²SCAN, with Löwdin's projections of the states", "program": "our DFT code", "known_error": "In our tests on 61 crystals, our DFT code and VASP agreed within 0.05 eV on a centre and 1 point on a share nine times in ten, but another choice of orbitals often changes a share by 10 to 60% of itself, and typically moves a centre by 0.1 eV, or by 0.3 for an early metal's d and 0.7 for a metal's p."}, "notes": ["Our DFT code projects the states on free atoms' orbitals, made orthogonal by Löwdin's method, and our own script averages over energy, so counts and shares are approximate.", "A shell's centre is the mean energy of the middle 80% of its filled states, over all its element's atoms, and its marks are the means around their 10% and 90% points. Its count includes its share of the bonds, so a formally empty shell has one too.", "What a shell has below the lowest energy that is counted, as in the 2s bands of N, O and F, is left out, so its count can be short.", "Energies are from the valence-band top, and states are counted down to −12 eV, or −17 for Ba 5p. A shell may have gaps between its marks, so its centre is a mean and needn't be a level. Weight in a distant band can pull a mark far out, and the centre too.", "The shares of the highest filled and the lowest empty state are means over any states that are degenerate with them. Those within 0.3 eV can differ, since a flatter band nearby can outweigh that state.", "The rest of the states lies in shells that aren't named, such as most elements' outer s, or in no orbital, as between the atoms. Most metals' empty p shells aren't projected on, so their neighbours' counts and shares take in part of that weight.", "The empty d shell of Ba is projected on for the shares, and not for the counts.", "The d shell of Ba is wide enough to take in part of the neighbours' states, so its weight in the filled states can be too high.", "These states are calculated without spin–orbit coupling, which would split Ba 5p.", "The remaining notes are on the crystal's structure and ground state.", "The gap in r²SCAN is typically 20 to 30% too narrow, by our tests."], "values": {"filled_shells": {"Ba 5p": {"electrons_per_atom": 5.9, "centre_eV": -12.09, "lower_mark_eV": -12.9, "upper_mark_eV": -11.3}, "B 2p": {"electrons_per_atom": 1.5, "centre_eV": -3.04, "lower_mark_eV": -4.0, "upper_mark_eV": -2.4}, "N 2p": {"electrons_per_atom": 4.4, "centre_eV": -2.26, "lower_mark_eV": -4.0, "upper_mark_eV": -0.5}}, "shares_within_0.3_eV_of_the_valence_band_top_percent": {"N 2p": 92, "Ba 5d": 4, "the rest": 4}, "shares_within_0.3_eV_of_the_conduction_band_bottom_percent": {"Ba 5d": 80, "B 2p": 7, "N 2p": 4, "the rest": 9}, "shares_of_the_highest_filled_state_percent": {"N 2p": 95, "Ba 5d": 1, "the rest": 4}, "shares_of_the_lowest_empty_state_percent": {"Ba 5d": 83, "B 2p": 7, "N 2p": 4, "the rest": 6}}, "structure": {"cell": {"a": 4.065, "b": 7.261, "c": 11.56}, "sites": [["Ba", "2a", 0, 0, 0], ["Ba", "4j", 0.5, 0, 0.3015], ["B", "4h", 0, 0.2242, 0.5], ["N", "8l", 0, 0.2467, 0.3849]], "relaxed_in": "r²SCAN", "starting_structure": "a calculated one from the Alexandria database"}, "ground_state": {"method": "r²SCAN", "program": "our DFT code", "energy_above_hull_meV_per_atom": 28, "magnetic_order": "none"}, "notes_on_the_results": {"notes": ["The highest energy at which Ba 5p holds most of the states is −11.58 eV, and the next band begins 7.05 eV above that.", "The remaining notes are on the crystal's structure and ground state.", "The crystal lies 28 meV per atom above another structure of this formula, a measured one (COD 1510704) in space group P2_12_12_1."]}, "run_times": {"this_property": ["Our DFT code, r²SCAN single point with density of states, 2 runs (9 atoms, 7×7×7 k-mesh, 16×16×16 k-mesh for the density of states): 21 to 32 s each on 16 vCPUs (AMD EPYC).", "Of these, the runs added for the analysis of the shells (methods run: r²SCAN) used 5.6 vCPU-minutes.", "Of these, the runs added for the analysis of the band edges (methods run: r²SCAN) used 8.5 vCPU-minutes.", "A calculation may also rest on runs that weren't added for it."]}}